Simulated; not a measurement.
{"material": "AlN with La on 8.33% of the cation sites, as a (0001) film at +2% biaxial strain", "series": ["AlN with 4 X on cation sites, in a cell of 48 formula units, as a film at +2% strain: the element X changes", "AlN with 4 La on cation sites, in a cell of 48 formula units, as a film: the strain changes", "Wurtzites with 4 La on cation sites, in a cell of 48 formula units, as a film at +2% strain: the host changes", "AlN with n La on cation sites, in a cell of 48 formula units, as a film at +2% strain: the number n changes"], "method": "Plane-wave PAW DFT in our DFT code, with static nuclei, in a neutral periodic cell of 48 formula units, Al44La4N48. Structures were searched with the learned potential PET-MAD, which also proposed the steps, and relaxed on r²SCAN+rVV10's forces at the k-point (¼, ¼, ¼). Values in r²SCAN, PBEsol and LDA are each relaxed again in that functional, on its own lattice, and HSE06's are single points on the r²SCAN+rVV10 structures. Energies, gaps and charges are taken on four k-points that include Γ, after a search for lower electronic states, which also tries spin in the main method, and in the others if the gap is narrow. A gap is between the last filled and the first empty level there, a defect's included. The smooth cutoff is centred at 570 eV, or 510 eV in HSE06. The film is a bulk cell with no surfaces, whose plane is held at this strain from the same composition's stress-free wurtzite phase (positive is tensile). Its height is free. The cations are in one fixed quasi-random arrangement. Coordinations are Hoppe's effective ones, with their weighted bond lengths. The dopants' and vacancies' sites aren't searched again in the reversed state, so it can differ in energy. Uniform reversal is a climbing elastic band on which the columns of atoms along c are held in step. The atoms are otherwise free. A barrier is its top over the starting state. That top wasn't tested for a second unstable direction, so a lower way may lie beside it. The polarisation is half the charge that a reversal moves along c, by Berry phases. Those phases, and the images' and the reversed state's energies, are at (¼, ¼, ¼). The steepest slope is the field along c at which the band's own path would run downhill throughout. Nothing is relaxed in a field, so it only estimates the intrinsic coercive field. Real films switch by nuclei and moving walls, at lower fields. The free path holds no atoms, and its barrier depends on the cell's size. It was searched with PET-MAD, on which its way between the saddles rests. The other methods have only the saddle that is highest in the main one.", "known_errors": ["The checks against measurements give mean differences, for r²SCAN+rVV10 unless another method is named. Our marks were set beforehand. A value's is in brackets, and changes between compositions or stresses have to be within 50% of their size, with 80% going the right way.", "The polarisation, against the remanent one of AlScN, AlBN, AlYN, AlGdN, GaScN and ZnMgO films: 7% off on 15 values (mark 10%); the changes are 37% off; 6 of 6 go the right way. This met our marks.", "The steepest slope of a uniform reversal's energy against its polarisation, in stress-free cells, against alloy films' coercive fields: 4.0 times as large on 9 values (mark 50%). This missed our marks. In clamped AlScN it's 6 times. Films switch by nuclei and moving walls.", "That slope's relative changes, against those of coercive fields: the changes are 39% off; 12 of 14 go the right way. This met our marks.", "Barriers have no measured values. Other dopants weren't checked, nor the effects of vacancies.", "VASP's r²SCAN+rVV10 differs by 1% on 6 barriers (of 228 meV per formula unit on average).", "In undoped crystals, on 24 barriers (of 409 meV per formula unit on average), the differences from the RPA are 3% for r²SCAN+rVV10, 4% for r²SCAN, 8% for PBEsol, 4% for LDA and 2% for HSE06.", "The free path is searched twice, the second time harder, and the lower sound one is kept. ", "Our DFT code warns that the Berry phases' mesh is coarse, but 2×2×4 k-points changed 7 polarisations by 0.2% at most.", "Another quasi-random arrangement of the dopants changed 12 uniform barriers by 4% on average, and 19 meV per formula unit at most."], "starting_state": {"r²SCAN+rVV10": {"a_A": 3.243, "c_A": 5.007, "c_over_a": 1.544, "mean_u": 0.3888, "least_and_most_buckling_of_a_column_A": [0.31, 0.64], "volume_per_cation_site_A3": 22.8, "by_element": {"Al": {"coordination": 3.9, "bond_A": 1.921, "bader_charge_e": 2.49}, "La": {"coordination": 4.2, "bond_A": 2.341, "bader_charge_e": 1.83}, "N": {"coordination": 3.7, "bond_A": 1.926, "bader_charge_e": -2.43}}, "mean_stress_in_the_plane_GPa": 7.5}, "gap_eV": {"r²SCAN+rVV10": 3.34, "HSE06": 4.16}}, "uniform_reversal": {"by the layered hexagonal structure": {"motion": "Each buckled layer flattens, and buckles the other way.", "barrier_meV_per_formula_unit": {"r²SCAN+rVV10": 323.2, "r²SCAN": 326.9, "PBEsol": 283.5, "LDA": 290.5, "HSE06": 318.2}, "polarisation_uC_per_cm2": {"r²SCAN+rVV10": 117.9, "r²SCAN": 117.9, "PBEsol": 116.2, "LDA": 118.0}, "steepest_slope_as_a_field_there_and_back_MV_per_cm": {"r²SCAN+rVV10": [28.0, 27.5], "r²SCAN": [28.2, 27.7], "PBEsol": [25.3, 24.8], "LDA": [26.2, 25.6]}, "reversed_state's_energy_meV_per_formula_unit": {"r²SCAN+rVV10": 1.1, "r²SCAN": 1.1, "PBEsol": 0.9, "LDA": 1.0}, "r²SCAN+rVV10": {"anions'_mean_travel_against_the_cations_A": 1.112, "effective_charge_of_an_anion_over_that_travel_e": -3.02, "images": {"charge_switched_uC_per_cm2": [0.0, 7.2, 18.7, 36.5, 60.2, 87.8, 117.6, 147.3, 175.1, 199.4, 217.5, 229.1, 235.9], "energy_meV_per_formula_unit": [0.0, 15.1, 58.6, 128.6, 216.7, 292.9, 323.3, 293.2, 217.1, 128.3, 57.9, 15.2, 1.1], "largest_force_left_eV_per_A": 0.06}}, "top": {"r²SCAN+rVV10": {"a_A": 3.243, "c_A": 4.56, "c_over_a": 1.406, "mean_u": 0.4995, "least_and_most_buckling_of_a_column_A": [-0.01, 0.02], "volume_per_cation_site_A3": 20.77, "by_element": {"Al": {"coordination": 3.7, "bond_A": 1.871, "bader_charge_e": 2.51}, "La": {"coordination": 4.4, "bond_A": 2.288, "bader_charge_e": 1.77}, "N": {"coordination": 3.5, "bond_A": 1.871, "bader_charge_e": -2.45}}, "mean_stress_in_the_plane_GPa": -15.2}, "gap_eV": {"r²SCAN+rVV10": 2.82, "HSE06": 3.53}}}}, "lowest_free_path_found": {"search": "PET-MAD relaxed 10 paths, towards 1 reversed state. The one that was kept, by its r²SCAN+rVV10 top, began as the route by the layered hexagonal structure, taken by single columns. It has 22 high summits in PET-MAD, of which r²SCAN+rVV10 refined 1.", "barrier_meV_per_formula_unit": {"r²SCAN+rVV10": 58.8, "r²SCAN": 55.1, "PBEsol": 58.4, "LDA": 60.8, "HSE06": 55.5}, "r²SCAN+rVV10": {"barrier_eV_per_cell": 2.82, "barrier_over_the_lowest_uniform_one": 0.18, "columns_at_the_top": {"under a fifth of the way": 7, "on their way": 1, "over four fifths of the way": 16}}, "top": {"r²SCAN+rVV10": {"a_A": 3.243, "c_A": 5.087, "c_over_a": 1.569, "mean_u": 0.5462, "least_and_most_buckling_of_a_column_A": [-0.67, 0.67], "volume_per_cation_site_A3": 23.17, "by_element": {"Al": {"coordination": 3.9, "bond_A": 1.915, "bader_charge_e": 2.49}, "La": {"coordination": 4.3, "bond_A": 2.365, "bader_charge_e": 1.84}, "N": {"coordination": 3.7, "bond_A": 1.918, "bader_charge_e": -2.44}}, "mean_stress_in_the_plane_GPa": 6.7}, "gap_eV": {"r²SCAN+rVV10": 3.2, "HSE06": 3.98}}}, "changes": {"from": "AlN with La on 8.33% of the cation sites, as a (0001) film at 0% biaxial strain", "the barrier to uniform reversal by the layered hexagonal structure, in meV per formula unit": {"r²SCAN+rVV10": -122.8, "r²SCAN": -117.4, "PBEsol": -125.0, "LDA": -130.8, "HSE06": -121.5, "methods_agree_on_the_sign": "yes"}, "the barrier on the lowest free path found, in meV per formula unit": {"r²SCAN+rVV10": 0.2, "r²SCAN": 2.0, "PBEsol": -1.6, "LDA": -2.1, "HSE06": 1.7, "methods_agree_on_the_sign": "too close to tell"}, "the polarisation that reverses by the layered hexagonal structure, in μC/cm²": {"r²SCAN+rVV10": -9.3, "r²SCAN": -9.1, "PBEsol": -9.9, "LDA": -10.2, "methods_agree_on_the_sign": "yes"}}, "r²SCAN+rVV10_structure_at_the_top_by_the_layered_hexagonal_structure": {"cell_A": [[9.729, 0.0, 0.0], [0.0, 11.234, 0.0], [0.0, 0.0, 9.121]], "fractional_positions": {"Al": "0.9976 0.0033 0.9730; 0.1622 0.2514 0.9737; 0.0037 0.1679 0.2161; 0.1605 0.4184 0.2004; 0.9916 0.0026 0.4727; 0.1598 0.2540 0.4706; 0.0008 0.1683 0.7280; 0.1546 0.4171 0.7442; 0.9950 0.5009 0.9696; 0.1585 0.7512 0.9718; 0.0036 0.6657 0.2168; 0.1594 0.9144 0.2047; 0.9897 0.4996 0.4764; 0.1554 0.7523 0.4759; 0.0009 0.6630 0.7311; 0.1576 0.9169 0.7411; 0.3289 0.9989 0.9734; 0.5052 0.2428 0.9907; 0.3276 0.1708 0.1970; 0.5064 0.4091 0.2074; 0.5123 0.2438 0.4431; 0.3286 0.1619 0.7490; 0.3289 0.5032 0.9766; 0.4993 0.7532 0.9536; 0.3254 0.6747 0.1991; 0.4977 0.9244 0.2007; 0.5032 0.7544 0.5004; 0.3223 0.6779 0.7475; 0.5042 0.9217 0.7446; 0.6730 0.9983 0.9710; 0.8354 0.2465 0.9746; 0.6749 0.1603 0.2127; 0.8401 0.4084 0.2086; 0.6784 0.9980 0.4740; 0.8358 0.2479 0.4675; 0.6743 0.1562 0.7280; 0.8384 0.4112 0.7343; 0.6719 0.4961 0.9688; 0.8368 0.7522 0.9562; 0.8411 0.9219 0.2174; 0.6832 0.4957 0.4710; 0.8400 0.7532 0.4953; 0.6719 0.6675 0.7292; 0.8391 0.9186 0.7299", "La": "0.3327 0.0027 0.4725; 0.4932 0.4032 0.7119; 0.3324 0.5032 0.4721; 0.6640 0.6740 0.2272", "N": "0.0011 0.0067 0.2133; 0.1644 0.2531 0.2075; 0.0021 0.1647 0.4751; 0.1365 0.4094 0.4679; 0.9999 0.0047 0.7321; 0.1676 0.2520 0.7360; 0.9994 0.1673 0.9687; 0.1606 0.4171 0.9781; 0.9962 0.5022 0.2124; 0.1617 0.7491 0.2093; 0.9991 0.6611 0.4826; 0.1344 0.9075 0.4689; 0.9952 0.4986 0.7331; 0.1574 0.7557 0.7380; 0.9961 0.6648 0.9651; 0.1605 0.9171 0.9776; 0.3280 0.0047 0.1993; 0.5021 0.2389 0.2068; 0.3346 0.2072 0.4705; 0.5373 0.4030 0.4374; 0.3261 0.9953 0.7467; 0.5029 0.2094 0.7241; 0.3309 0.1689 0.9743; 0.4978 0.4115 0.9827; 0.3330 0.5041 0.1979; 0.4684 0.7698 0.2171; 0.3300 0.7025 0.4800; 0.5319 0.9083 0.4791; 0.3002 0.5170 0.7474; 0.4982 0.7519 0.7360; 0.3307 0.6735 0.9684; 0.5019 0.9208 0.9653; 0.6702 0.9946 0.2095; 0.8390 0.2452 0.2215; 0.6736 0.1595 0.4599; 0.8369 0.4112 0.4732; 0.6743 0.9952 0.7355; 0.8320 0.2466 0.7203; 0.6730 0.1638 0.9802; 0.8379 0.4090 0.9691; 0.6750 0.4766 0.1972; 0.8636 0.7657 0.2275; 0.6680 0.6616 0.5004; 0.8360 0.9170 0.4793; 0.6885 0.5056 0.7401; 0.8387 0.7535 0.7230; 0.6683 0.6699 0.9557; 0.8372 0.9156 0.9679"}}, "run_times": ["one route's r²SCAN+rVV10 relaxations and elastic bands in our DFT code, with starts and steps from PET-MAD (96 atoms): 674 s on 8 vCPUs (Intel Xeon).", "a search for paths with PET-MAD, and its r²SCAN+rVV10 saddles in our DFT code, 2 runs (96 atoms): 3,397 to 4,906 s each on 16 vCPUs (Intel Xeon).", "r²SCAN+rVV10 single points in our DFT code, with a search for lower electronic states and Bader charges (96 atoms): 900 s on 8 vCPUs (Intel Xeon).", "the phases, bands and saddle relaxed again in r²SCAN, in our DFT code, with steps from PET-MAD (96 atoms): 445 s on 8 vCPUs (Intel Xeon).", "r²SCAN single points in our DFT code, with a search for lower electronic states (96 atoms): 100 s on 8 vCPUs (Intel Xeon).", "the phases, bands and saddle relaxed again in PBEsol, in our DFT code, with steps from PET-MAD (96 atoms): 1,198 s on 8 vCPUs (Intel Xeon).", "PBEsol single points in our DFT code, with a search for lower electronic states (96 atoms): 74 s on 8 vCPUs (Intel Xeon).", "the phases, bands and saddle relaxed again in LDA, in our DFT code, with steps from PET-MAD (96 atoms): 2,352 s on 8 vCPUs (Intel Xeon).", "LDA single points in our DFT code, with a search for lower electronic states (96 atoms): 51 s on 8 vCPUs (Intel Xeon).", "HSE06 single points in our DFT code, with a search for lower electronic states (96 atoms): 481 s on 16 vCPUs (AMD EPYC).", "r²SCAN+rVV10 single points in our DFT code, with a search for lower electronic states and Berry phases (96 atoms): 281 s on 8 vCPUs (Intel Xeon).", "r²SCAN single points in our DFT code, with a search for lower electronic states and Berry phases (96 atoms): 369 s on 8 vCPUs (Intel Xeon).", "PBEsol single points in our DFT code, with a search for lower electronic states and Berry phases (96 atoms): 121 s on 8 vCPUs (Intel Xeon).", "LDA single points in our DFT code, with a search for lower electronic states and Berry phases (96 atoms): 140 s on 8 vCPUs (Intel Xeon)."]}